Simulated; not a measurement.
{"material": "amorphous Ga₀.₆Si₀.₄O₁.₇ on 4H-SiC", "family": "amorphous insulators on GaN and silicon carbide", "design": {"channel": "4H-SiC", "host": "Ga", "guest": "Si", "share": 0.4, "nitrogen": 0}, "what": "one cell of amorphous Ga₀.₆Si₀.₄O₁.₇", "formula": "Ga26O73Si17", "method": "Quenched from the melt with the learned potential PET-MAD, which also gave the vibrations, and relaxed with its cell in r²SCAN (our DFT code). The gap with vibrations is from one snapshot, so its difference from the gap at rest is noisy. A gap is at Γ. It passes over one filled level for every 20 anions, and up to as many empty ones that are spread over fewer than ten atoms. The optical permittivity is from r²SCAN in VASP.", "check_against_measurements": {"summary": "Barriers for holes were compared with 18 photoemission values from three groups, mostly of simple oxides on GaN. A change of insulator within one group's values was 0.63 eV off, against 1.03 eV for predicting no change, but among the metal oxides alone it was hardly better than predicting no change. Barriers for electrons failed the same check (1.6 eV off, no better than no change), and oxynitrides, the interface's own dipole and the other properties are unchecked.", "properties": {"barrier for holes": {"bar": "missed, with an error in a change of 0.63 eV, where 0.5 was allowed and predicting no change gives 1.03", "least_change_taken_as_resolved": "0.65 eV"}}, "failed": {"barrier for electrons": "an error in a change of 1.63 eV, against a bar of 0.50 and 1.60 for predicting no change"}}, "known_limit": "Against 12 measured cases on GaN and SiC, ten of this method's conduction edges were within about 0.8 eV, as often high as low. MgO's was about 3 eV too low, and that of an oxide of Al and Ti 1.5 eV too high. So a change in the barrier for electrons between insulators was no better than predicting none.", "caveats": ["By our own rule, a cell is partly crystallised if its cations' strongest Bragg peak is over half a perfect crystal's. Glassy ones have 0.15 to 0.4 of it, and some lie between.", "The hybrid's gaps of these glasses can miss those of real films by about 2 eV either way. Silica's is 9.9 eV against a measured 8.9 (Afanas'ev and Stesmans, 2000), and MgO's barriers on GaN are 2.3 eV for holes and 0.1 for electrons, against a measured 1.2 and 2.8 (Supardan and colleagues, 2019)."], "quench_ps": 14.4, "partly_crystallised": false, "density_g_cm3": 3.44, "optical_permittivity_zz": 2.571, "gap_ev": {"r2scan": 3.498, "hse06": 4.682, "dielectric_dependent_pbe0": 6.884, "dielectric_dependent_pbe0_with_vibrations": 6.328}, "cations": {"Ga": {"anions_around": 4.308, "median_bond_angstrom": 1.88}, "Si": {"anions_around": 4.0, "median_bond_angstrom": 1.622}}, "largest_force_left_ev_angstrom": 0.055, "structure_from_learned_potential": {"lattice_angstrom": [[11.927, 0.0, 0.0], [0.0, 11.927, 0.0], [0.0, 0.0, 11.927]], "sites_fractional": [["O", 0.7181, 0.6959, 0.8274], ["Si", 0.9543, 0.4482, 0.3163], ["O", 0.9916, 0.1609, 0.4918], ["Ga", 0.8143, 0.1717, 0.1715], ["Ga", 0.0931, 0.4936, 0.0781], ["O", 0.1067, 0.2124, 0.8825], ["O", 0.8207, 0.482, 0.2848], ["Ga", 0.4637, 0.0483, 0.2998], ["Ga", 0.0515, 0.6382, 0.4826], ["O", 0.138, 0.98, 0.8269], ["O", 0.7132, 0.3645, 0.4892], ["O", 0.9827, 0.9499, 0.4152], ["O", 0.1728, 0.7453, 0.4346], ["O", 0.4353, 0.6787, 0.0717], ["Si", 0.3976, 0.0906, 0.9554], ["O", 0.8868, 0.8842, 0.0414], ["O", 0.943, 0.116, 0.2573], ["Ga", 0.5569, 0.2469, 0.1621], ["O", 0.9274, 0.8841, 0.8213], ["O", 0.1357, 0.1858, 0.3312], ["O", 0.1752, 0.9754, 0.2901], ["Si", 0.4027, 0.507, 0.5221], ["O", 0.5978, 0.7846, 0.4997], ["Ga", 0.339, 0.3406, 0.0072], ["O", 0.5385, 0.8063, 0.8887], ["O", 0.9053, 0.6008, 0.769], ["Ga", 0.6306, 0.4406, 0.5861], ["Ga", 0.0408, 0.6488, 0.7373], ["O", 0.1804, 0.0405, 0.4956], ["Si", 0.7803, 0.6233, 0.7293], ["O", 0.8467, 0.71, 0.1527], ["Ga", 0.9989, 0.1481, 0.9766], ["Si", 0.4506, 0.4229, 0.3025], ["O", 0.0835, 0.7928, 0.7127], ["O", 0.3411, 0.4785, 0.6438], ["Ga", 0.6108, 0.0028, 0.0651], ["O", 0.0052, 0.4125, 0.944], ["O", 0.9007, 0.2534, 0.0557], ["O", 0.6522, 0.8602, 0.6982], ["O", 0.7642, 0.6891, 0.6119], ["Si", 0.0795, 0.0933, 0.5735], ["O", 0.9433, 0.3135, 0.3401], ["Si", 0.0021, 0.1942, 0.3606], ["O", 0.4222, 0.4657, 0.0473], ["Ga", 0.1712, 0.685, 0.9575], ["O", 0.5286, 0.546, 0.5496], ["Ga", 0.2662, 0.6099, 0.7066], ["Ga", 0.5648, 0.7207, 0.1529], ["O", 0.3186, 0.0013, 0.0225], ["O", 0.9525, 0.7448, 0.4271], ["O", 0.0269, 0.8472, 0.2151], ["O", 0.535, 0.0935, 0.1767], ["Si", 0.3628, 0.5689, 0.1172], ["Ga", 0.0481, 0.0014, 0.1938], ["O", 0.802, 0.3346, 0.8667], ["O", 0.5258, 0.0452, 0.9495], ["O", 0.6429, 0.5912, 0.1129], ["O", 0.1913, 0.3742, 0.0437], ["O", 0.0341, 0.6267, 0.0242], ["Ga", 0.9841, 0.761, 0.0882], ["Si", 0.2152, 0.0807, 0.3709], ["O", 0.1445, 0.1753, 0.6589], ["O", 0.113, 0.5909, 0.6138], ["O", 0.1025, 0.8205, 0.9999], ["O", 0.302, 0.7376, 0.6294], ["O", 0.7531, 0.0394, 0.1205], ["Si", 0.2996, 0.7305, 0.4957], ["O", 0.3444, 0.1089, 0.3579], ["O", 0.6351, 0.8532, 0.1151], ["Ga", 0.7942, 0.5687, 0.1524], ["Ga", 0.7846, 0.8671, 0.1648], ["Ga", 0.2088, 0.9217, 0.9597], ["O", 0.7246, 0.9137, 0.9001], ["O", 0.3898, 0.5984, 0.8136], ["O", 0.7965, 0.8744, 0.3138], ["O", 0.0852, 0.0555, 0.0604], ["O", 0.3289, 0.6027, 0.4612], ["O", 0.3423, 0.113, 0.8326], ["Ga", 0.1463, 0.3608, 0.8919], ["Si", 0.8563, 0.9443, 0.9198], ["Ga", 0.0886, 0.8521, 0.3616], ["Si", 0.8772, 0.8632, 0.4208], ["O", 0.3839, 0.8182, 0.4371], ["O", 0.8143, 0.4667, 0.0424], ["O", 0.4026, 0.2086, 0.0271], ["Si", 0.7005, 0.8067, 0.5832], ["O", 0.5447, 0.9425, 0.3595], ["O", 0.3774, 0.5275, 0.2445], ["O", 0.5556, 0.3634, 0.7087], ["O", 0.4054, 0.4058, 0.4305], ["O", 0.7063, 0.2502, 0.2499], ["O", 0.6213, 0.3213, 0.0497], ["O", 0.5692, 0.4784, 0.8855], ["Ga", 0.6748, 0.3945, 0.8118], ["Ga", 0.5868, 0.4666, 0.037], ["Ga", 0.4219, 0.7177, 0.9041], ["Si", 0.6563, 0.8186, 0.8275], ["O", 0.7244, 0.5004, 0.704], ["O", 0.8839, 0.0747, 0.9127], ["O", 0.5816, 0.4554, 0.294], ["O", 0.2861, 0.7844, 0.9129], ["O", 0.1591, 0.5936, 0.8274], ["O", 0.0172, 0.9968, 0.6468], ["O", 0.305, 0.3721, 0.8539], ["Ga", 0.7062, 0.3802, 0.341], ["Ga", 0.1995, 0.1242, 0.7889], ["O", 0.0258, 0.4713, 0.2072], ["O", 0.4366, 0.3062, 0.2354], ["Ga", 0.4356, 0.449, 0.781], ["Si", 0.04, 0.9123, 0.7503], ["Si", 0.516, 0.8158, 0.397], ["Si", 0.8756, 0.3694, 0.9746], ["O", 0.2357, 0.5935, 0.0782], ["O", 0.0033, 0.51, 0.4224], ["O", 0.5296, 0.7267, 0.2975], ["O", 0.7978, 0.8837, 0.5291]]}, "structure_after_r2scan": {"lattice_angstrom": [[11.754, -0.042, -0.297], [-0.042, 11.764, 0.236], [-0.297, 0.236, 12.085]], "sites_fractional": [["O", 0.7068, 0.696, 0.8253], ["Si", 0.9639, 0.4493, 0.3114], ["O", 0.9996, 0.1398, 0.4915], ["Ga", 0.8161, 0.1787, 0.1781], ["Ga", 0.0897, 0.4958, 0.0691], ["O", 0.0948, 0.2357, 0.8659], ["O", 0.8256, 0.4823, 0.2888], ["Ga", 0.4753, 0.0513, 0.308], ["Ga", 0.0392, 0.6419, 0.4788], ["O", 0.1409, 0.981, 0.8415], ["O", 0.7139, 0.3633, 0.4973], ["O", 0.9822, 0.933, 0.4238], ["O", 0.1604, 0.7486, 0.4283], ["O", 0.4375, 0.6807, 0.0623], ["Si", 0.4056, 0.096, 0.9673], ["O", 0.8901, 0.8869, 0.0279], ["O", 0.9547, 0.1216, 0.2598], ["Ga", 0.5445, 0.2476, 0.1569], ["O", 0.9255, 0.895, 0.8121], ["O", 0.1488, 0.1956, 0.3468], ["O", 0.1801, 0.9889, 0.2882], ["Si", 0.3896, 0.4996, 0.5172], ["O", 0.595, 0.7637, 0.4965], ["Ga", 0.3378, 0.3444, 0.0027], ["O", 0.5295, 0.814, 0.8711], ["O", 0.8937, 0.5901, 0.7879], ["Ga", 0.6241, 0.4349, 0.5847], ["Ga", 0.0299, 0.6266, 0.7489], ["O", 0.1942, 0.0264, 0.4947], ["Si", 0.7705, 0.6219, 0.7359], ["O", 0.862, 0.711, 0.1537], ["Ga", 0.9939, 0.1683, 0.9686], ["Si", 0.4494, 0.4213, 0.3049], ["O", 0.0917, 0.7668, 0.7871], ["O", 0.3291, 0.4706, 0.6369], ["Ga", 0.618, 0.0074, 0.0754], ["O", 0.9954, 0.42, 0.9503], ["O", 0.8965, 0.2586, 0.0603], ["O", 0.6449, 0.8625, 0.6853], ["O", 0.7706, 0.6949, 0.621], ["Si", 0.0927, 0.0678, 0.5728], ["O", 0.9546, 0.3152, 0.3499], ["Si", 0.0124, 0.1927, 0.3671], ["O", 0.4274, 0.4659, 0.048], ["Ga", 0.1655, 0.6951, 0.9496], ["O", 0.5172, 0.54, 0.5479], ["Ga", 0.2551, 0.5996, 0.6962], ["Ga", 0.5667, 0.7239, 0.1518], ["O", 0.34, 0.9957, 0.0373], ["O", 0.9163, 0.7244, 0.4363], ["O", 0.0168, 0.8676, 0.2108], ["O", 0.5428, 0.0911, 0.1843], ["Si", 0.3654, 0.5686, 0.1104], ["Ga", 0.054, 0.0206, 0.1825], ["O", 0.7957, 0.3343, 0.8718], ["O", 0.5371, 0.0616, 0.9566], ["O", 0.6447, 0.5935, 0.1188], ["O", 0.1905, 0.3782, 0.0322], ["O", 0.0304, 0.6369, 0.0085], ["Ga", 0.9924, 0.7694, 0.0836], ["Si", 0.228, 0.0846, 0.377], ["O", 0.1494, 0.1558, 0.6571], ["O", 0.0954, 0.6016, 0.6186], ["O", 0.1299, 0.8257, 0.0311], ["O", 0.2905, 0.7331, 0.6204], ["O", 0.7657, 0.0421, 0.1231], ["Si", 0.2912, 0.7284, 0.4885], ["O", 0.3592, 0.1105, 0.3684], ["O", 0.6441, 0.8531, 0.1089], ["Ga", 0.8007, 0.5703, 0.1542], ["Ga", 0.8001, 0.8686, 0.1614], ["Ga", 0.2308, 0.9196, 0.9652], ["O", 0.7228, 0.9188, 0.8833], ["O", 0.3824, 0.5961, 0.8036], ["O", 0.7906, 0.8723, 0.308], ["O", 0.0923, 0.0843, 0.0564], ["O", 0.3131, 0.599, 0.4557], ["O", 0.3365, 0.1188, 0.8502], ["Ga", 0.1427, 0.3886, 0.8786], ["Si", 0.8552, 0.9521, 0.9075], ["Ga", 0.0918, 0.8677, 0.3515], ["Si", 0.8681, 0.8541, 0.4201], ["O", 0.379, 0.8141, 0.4299], ["O", 0.7991, 0.4736, 0.0388], ["O", 0.4072, 0.2127, 0.0397], ["Si", 0.697, 0.8063, 0.5787], ["O", 0.5511, 0.9394, 0.3718], ["O", 0.377, 0.5272, 0.2386], ["O", 0.5466, 0.3568, 0.7081], ["O", 0.3943, 0.4015, 0.4264], ["O", 0.7138, 0.2507, 0.26], ["O", 0.6256, 0.3203, 0.0569], ["O", 0.5656, 0.4753, 0.8834], ["Ga", 0.6657, 0.3891, 0.8115], ["Ga", 0.598, 0.4695, 0.0338], ["Ga", 0.4218, 0.7124, 0.8942], ["Si", 0.6496, 0.8233, 0.8159], ["O", 0.7121, 0.5007, 0.7046], ["O", 0.8822, 0.0848, 0.9039], ["O", 0.5815, 0.4571, 0.3075], ["O", 0.2869, 0.7842, 0.9028], ["O", 0.1529, 0.5476, 0.8242], ["O", 0.0492, 0.9551, 0.6432], ["O", 0.3096, 0.3663, 0.8503], ["Ga", 0.7104, 0.3775, 0.3486], ["Ga", 0.1917, 0.135, 0.7994], ["O", 0.0136, 0.4719, 0.1919], ["O", 0.4369, 0.3031, 0.242], ["Ga", 0.4303, 0.4435, 0.7773], ["Si", 0.0521, 0.8991, 0.7675], ["Si", 0.5126, 0.8095, 0.3942], ["Si", 0.8671, 0.3764, 0.9794], ["O", 0.2351, 0.5931, 0.0674], ["O", 0.0329, 0.514, 0.4051], ["O", 0.5175, 0.7334, 0.2879], ["O", 0.7873, 0.8886, 0.5194]]}, "run_times": ["r²SCAN and HSE06 on the channel's crystal in our DFT code (8 atoms): 8 s on 16 vCPUs (Intel Xeon).", "melt, quench and vibrations of the glass with PET-MAD, 6 runs (116 atoms): 2,761 to 3,453 s each on 4 vCPUs (AMD EPYC).", "r²SCAN relaxation of the glass in our DFT code, 6 runs (116 atoms): 217 to 787 s each on 16 vCPUs (AMD EPYC, Intel Xeon).", "levels of the glass in our DFT code, once with HSE06 and twice with dielectric-dependent PBE0, 6 runs (116 atoms): 516 to 884 s each on 16 vCPUs (AMD EPYC, Intel Xeon).", "melt and quench of the insulator on the channel with PET-MAD, 10 runs (288 atoms): 755 to 1,846 s each on 16 vCPUs (AMD EPYC, Intel Xeon).", "r²SCAN relaxation of the stack in our DFT code, 10 runs (384 atoms): 167 to 517 s each on 16 vCPUs (AMD EPYC, Intel Xeon)."]}